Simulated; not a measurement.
{"title": "Solution and diffusion of C in amorphous TiSi", "host": "amorphous TiSi", "guest": "C", "method": "Plane-wave PAW DFT in VASP 6.6.1, as means over periodic cells of 100 to 120 atoms that learned potentials quenched. The learned potential PET-MAD-S 1.6 mapped the guest's sites and hops. r²SCAN chose among them, and relaxed the lowest site and the highest saddle. PBEsol and RPBE are single points on those structures, scaled to their own volumes of the host, and may themselves prefer others. The searches, relaxations and vibrations used 400 eV, the k-point (¼, ¼, ¼), Gaussian smearing of 0.15 eV and, for most elements, cheaper PAW files. The final single points used 500 eV, a shifted 2×2×2 mesh and smearing of 0.1 eV, extrapolated to none, with the files C_GW_new, Si, Ti_sv. Atoms were moved without spin. r²SCAN's final run was repeated from starting moments for the glass alone, and for another structure if that or a rough test of its own gained over 0.01 eV. The lower counts, and the other methods have no spin. r²SCAN favours moments, so a few μB in a cell needn't mean that the real glass is magnetic. The potential's own forces on the glass alone were subtracted from it, and we added weak springs against the glass's rearrangements, which it puts too low. Sites and tops were ranked by DFT's single points, less the potential's estimate of their further relaxation, and it also chose the steps of DFT's relaxations. The highest saddle was converged on DFT's forces, has a negative curvature along its mode, and was relaxed to both sides. The energies of the other sites and tops are r²SCAN's single points at structures that the potential relaxed, and so are too high, and can lie over the converged saddle. The chain's neighbours and jumps are all the potential's, and its sample of places is spread evenly over the potential's ranking.", "lab_check": "This sort of case hasn't been checked against measurements. For H in metallic glasses, the same calculation mostly gave barriers that were too high, by 30 to 80%, and too low a D.", "known_errors": "Six cells with H, O or F were repeated in r²SCAN in four ways: on a 3×3×3 mesh, at 600 eV with more exact PAW files, relaxed on the final settings, and in a second program (our DFT code). The activation energy of diffusion moved by at most 0.08 eV or 6%, and the solution energy by at most 0.03 eV or 14% for H, and 0.11 eV or 3% for O and F. The search can err by more. A harder map, from another seed, changed neither energy in three cells with H. In six with O or F it left the solution energy alone, and changed the activation energy by −7 to +3%, or once by −13% through a fall of the glass's own. In three with Cl it moved the solution energy by −0.9 to +0.2 eV (up to 70%), and the activation energy by −8 to +39%. Relaxing four more sites in DFT gave a lower total energy in 2 of 12 cells with O or F, by 8 and 24% of the activation energy, perhaps through falls of the glass's own. No other guest had these tests. They came before a further search, with the guest in each host atom's place, which a cell names if it had it. Between the cells of one glass, the activation energy of diffusion has a standard deviation of about 15%. The solution energy's is 0.06 eV for H in alloys and 0.2 eV in nitrides and carbides (of a typical 0.4 eV), 0.2 to 0.3 eV for N, O and F (about 10%), 0.3 to 0.4 eV for B, C and Cl (35 to 50%), and 0.2, 0.45 and 0.7 eV for He, S and Ar (about 20%). Br's is 0.7 eV, as large as its typical value. A smaller difference between two hosts may be chance.", "the_host": {"cells": "3 periodic cells with no surface, chosen from four or five for a low energy and no strong Bragg peak, though so small a cell can be partly ordered or demixed. Learned potentials quenched them from the melt (NEP89, under 1 GPa, at about 2, 10 and 30 K/ps). The learned PET-MAD-S 1.6 annealed each briefly and kept whichever of 450 or more local disturbances, swaps of unlike atoms among them, lowered it, and r²SCAN relaxed it to about zero stress, in our DFT code, which also gave its density and modulus. Such a glass can still settle further, and a deposited film can be more porous, less pure or crystalline.", "atoms_in_a_cell": {"Si": 54, "Ti": 54}, "density_g_cm3": 4.21, "rough_bulk_modulus_GPa": 140.0}, "definitions": "The guest is one added, neutral atom in a cell of fixed size. No atom is taken out, so a slow reaction with the film could end lower. Its solution energy is that of the lowest site found, over the glass and one atom's share of diamond, in the same method. The activation energy of permeation is that of the highest saddle on the lowest chain of hops found that repeats without end, in whichever direction is easiest, from the same zero, and can be negative. That of diffusion is the difference of the two. Both are for a dilute guest that has found the lowest site, with no pores, surfaces or other guests, and none of the three includes vibrations. A chain restores the glass once in each period, so any easier way that leaves it changed, as by trading places with its atoms, is missed. Sites at which the potential shows that the glass has had a fall of its own aren't used. Where DFT still finds that the glass's moves at the site or the saddle lower it without the guest, that energy counts from the lower glass. The guest's own damage can hide such a fall, and none is taken out of the total energies of the chain and the other places. Vibrations are the guest's own, harmonic, with the host held, and at the saddle the two highest count. All three can be real there, since the unstable mode also moves the host. A zero-point term is to be added to its energy. D can be off by several orders of magnitude, and by most when cold. It's the chain's mean squared jump times the quantum harmonic rate from the lowest site over the highest saddle, with no tunnelling, no other sites filled and no other saddles. Its mean over the cells is geometric. A partial volume comes from the rise in pressure and the host's rough bulk modulus, and so does the estimated change at a relaxed volume, which isn't included in any value. Neighbours are at most 15% farther than the nearest atom, or 28% once each distance is divided by the sum of the two covalent radii. atoms_near gives the x, y and z from the guest, in Å, of the atoms within 3.4 Å. Charges are Bader's.", "means_over_the_cells": {"solution_energy_eV": {"r²SCAN": -0.79, "PBEsol": -0.75, "RPBE": -0.7}, "activation_energy_of_permeation_eV": {"r²SCAN": 1.5, "PBEsol": 1.47, "RPBE": 1.41}, "activation_energy_of_diffusion_eV": {"r²SCAN": 2.3, "PBEsol": 2.23, "RPBE": 2.1}, "zero-point_terms_eV": {"r²SCAN": {"activation_energy_of_diffusion": -0.03}}, "log10_of_D_in_m²_per_s": {"25 °C": {"r²SCAN": -45.3, "PBEsol": -44.1, "RPBE": -42.0, "spread": 3.3}, "100 °C": {"r²SCAN": -37.5, "PBEsol": -36.6, "RPBE": -34.9, "spread": 2.6}, "400 °C": {"r²SCAN": -23.7, "PBEsol": -23.2, "RPBE": -22.3, "spread": 1.5}}}, "methods_agree_on_the_sign_of": {"solution_energy": true, "activation_energy_of_permeation": true}, "methods'_spread_as_a_%_of_the_activation_energy_of_diffusion": 8, "by_cell": {"cell 1": {"search": "On the potential, 220 starts, 100 shakes of the lower sites and 560 rough paths gave sites at 174 places over 1 Å apart, and 91 saddles. No saddles were found to join 14 of the paths that were refined, which count by their highest points. In its further search for the lowest site, 540 starts had the guest in a host atom's place, and that atom in a hole beside it.", "solution_energy_eV": {"r²SCAN": -0.7, "PBEsol": -0.7, "RPBE": -0.66}, "activation_energy_of_permeation_eV": {"r²SCAN": 1.61, "PBEsol": 1.6, "RPBE": 1.48}, "activation_energy_of_diffusion_eV": {"r²SCAN": 2.31, "PBEsol": 2.3, "RPBE": 2.14}, "r²SCAN": {"lowest_site": {"neighbours_Å": "Ti 2.06, Ti 2.10, Ti 2.13, Ti 2.19, Ti 2.19, Ti 2.21", "charge_e": -1.93, "cell's_moment_μB": {"with_the_guest": 0.0, "glass_alone": 0.0}, "wavenumbers_per_cm": "517, 545, 590", "partial_volume_Å³": 5.8, "estimated_change_at_a_relaxed_volume_eV": -0.02, "host's_largest_move_Å": "Si 3.35", "without_the_guest": "the glass relaxes to another state, at +0.78 eV on the searches' settings", "atoms_near": "Ti 1.29 0.17 -1.59; Ti -0.03 -2.05 -0.45; Ti -1.62 0.67 -1.21; Ti -1.51 -0.54 1.49; Ti 1.66 -0.43 1.37; Ti 0.57 2.11 0.36; Si -1.76 1.87 1.25; Si 0.06 1.23 2.81; Si -0.06 -2.41 2.22; Si -2.18 -1.79 -1.87"}, "highest_saddle": {"neighbours_Å": "Si 1.89, Ti 1.99, Ti 2.00, Ti 2.08", "charge_e": -1.94, "cell's_moment_μB": {"with_the_guest": 0.0, "glass_alone": 0.0}, "wavenumbers_per_cm": "19, 589, 646", "partial_volume_Å³": 9.1, "estimated_change_at_a_relaxed_volume_eV": -0.04, "host's_largest_move_Å": "Ti 0.31", "without_the_guest": "the glass relaxes back", "atoms_near": "Si -0.29 1.00 -1.58; Ti -1.93 -0.27 0.41; Ti 0.82 -1.76 0.49; Ti 1.63 1.26 0.30; Si -0.22 0.32 2.31; Ti -0.59 -1.49 -2.06; Si 1.63 -0.11 -2.35; Si -1.47 -2.91 0.01; Ti -0.91 3.18 -0.43; Si 3.16 -0.84 0.83"}, "total_energies_over_the_lowest_site's_on_the_searches'_settings_eV": {"an_even_sample_of_the_places": [["2 Si, 4 Ti", 0.73], ["2 Si, 4 Ti", 1.08], ["2 Si, 4 Ti", 1.22], ["2 Si, 4 Ti", 1.45], ["2 Si, 3 Ti", 1.57], ["2 Si, 4 Ti", 1.71], ["2 Si, 4 Ti", 2.18], ["2 Si, 4 Ti", 2.01], ["3 Si, 4 Ti", 2.32], ["1 Si, 5 Ti", 2.61]], "one_period_of_the_chain": [{"from": "2 Si, 4 Ti", "site_eV": 1.7, "jump_Å": 1.6, "through": "1 Si, 3 Ti", "converged_saddle_eV": 2.33}, {"from": "2 Si, 4 Ti", "site_eV": 1.51, "jump_Å": 1.3, "through": "2 Si, 4 Ti", "top_eV": 2.12}, {"from": "2 Si, 4 Ti", "site_eV": 1.64, "jump_Å": 2.1, "through": "2 Si, 3 Ti", "top_eV": 2.2}, {"from": "2 Si, 3 Ti", "site_eV": 1.51, "jump_Å": 1.2, "through": "2 Si, 3 Ti", "top_eV": 1.52}, {"from": "2 Si, 5 Ti", "site_eV": 0.93, "jump_Å": 2.6, "through": "2 Si, 3 Ti", "top_eV": 1.5}, {"from": "2 Si, 5 Ti", "site_eV": 0.46, "jump_Å": 0.5, "through": "2 Si, 5 Ti", "top_eV": 0.48}, {"from": "1 Si, 5 Ti", "site_eV": 0.4, "jump_Å": 0.1, "through": "1 Si, 5 Ti", "top_eV": 0.67}, {"from": "1 Si, 5 Ti", "site_eV": 0.44, "jump_Å": 2.6, "through": "2 Si, 3 Ti", "top_eV": 2.4}, {"from": "2 Si, 4 Ti", "site_eV": 1.27, "jump_Å": 0.1, "through": "2 Si, 4 Ti", "top_eV": 1.29}, {"from": "2 Si, 4 Ti", "site_eV": 1.07, "jump_Å": 0.5, "saddle": "none on the potential"}, {"from": "1 Si, 5 Ti", "site_eV": 1.94, "jump_Å": 1.8, "through": "1 Si, 4 Ti", "top_eV": 2.4}, {"from": "2 Si, 4 Ti", "site_eV": 1.24, "jump_Å": 0.9, "through": "1 Si, 5 Ti", "top_eV": 1.7}, {"from": "1 Si, 5 Ti", "site_eV": 1.71, "jump_Å": 0.9, "through": "1 Si, 5 Ti", "top_eV": 2.1}, {"from": "1 Si, 5 Ti", "site_eV": 2.08, "jump_Å": 1.2, "through": "1 Si, 4 Ti", "top_eV": 2.14}, {"from": "2 Si, 4 Ti", "site_eV": 1.32, "jump_Å": 0.9, "through": "1 Si, 4 Ti", "top_eV": 2.25}, {"from": "2 Si, 4 Ti", "site_eV": 2.18, "jump_Å": 0.9, "through": "1 Si, 4 Ti", "top_eV": 2.37}, {"from": "2 Si, 4 Ti", "site_eV": 1.86, "jump_Å": 1.6, "through": "2 Si, 3 Ti", "top_eV": 2.42}, {"from": "2 Si, 4 Ti", "site_eV": 1.6, "jump_Å": 0.4, "through": "2 Si, 4 Ti", "rough_path's_top_eV": 1.61}, {"from": "3 Si, 4 Ti", "site_eV": 1.54, "jump_Å": 1.9, "through": "2 Si, 3 Ti", "rough_path's_top_eV": 2.3}, {"from": "2 Si, 4 Ti", "site_eV": 1.53, "jump_Å": 0.8, "through": "2 Si, 3 Ti", "top_eV": 1.6}, {"from": "2 Si, 3 Ti", "site_eV": 1.44, "jump_Å": 1.4, "through": "1 Si, 3 Ti", "top_eV": 2.14}, {"from": "2 Si, 4 Ti", "site_eV": 1.66, "jump_Å": 1.2, "through": "1 Si, 3 Ti", "top_eV": 1.95}, {"from": "3 Si, 3 Ti", "site_eV": 1.77, "jump_Å": 1.1, "through": "3 Si, 3 Ti", "top_eV": 2.16}, {"from": "2 Si, 4 Ti", "site_eV": 1.91, "jump_Å": 0.7, "saddle": "none on the potential"}, {"from": "1 Si, 5 Ti", "site_eV": 1.34, "jump_Å": 1.6, "through": "1 Si, 3 Ti", "converged_saddle_eV": 2.29}, {"from": "2 Si, 4 Ti", "site_eV": 1.41, "jump_Å": 0.2, "through": "1 Si, 4 Ti", "top_eV": 1.67}, {"from": "1 Si, 4 Ti", "site_eV": 1.46, "jump_Å": 1.3, "through": "1 Si, 4 Ti", "top_eV": 1.47}, {"from": "1 Si, 5 Ti", "site_eV": 0.22, "jump_Å": 2.0, "through": "1 Si, 4 Ti", "top_eV": 2.26}]}}}, "cell 2": {"search": "On the potential, 220 starts, 100 shakes of the lower sites and 343 rough paths gave sites at 161 places over 1 Å apart, and 60 saddles. No saddles were found to join 6 of the paths that were refined, which count by their highest points. In its further search for the lowest site, 540 starts had the guest in a host atom's place, and that atom in a hole beside it.", "solution_energy_eV": {"r²SCAN": -0.76, "PBEsol": -0.61, "RPBE": -0.62}, "activation_energy_of_permeation_eV": {"r²SCAN": 1.5, "PBEsol": 1.49, "RPBE": 1.43}, "activation_energy_of_diffusion_eV": {"r²SCAN": 2.26, "PBEsol": 2.1, "RPBE": 2.05}, "r²SCAN": {"lowest_site": {"neighbours_Å": "Si 1.84, Ti 2.04, Ti 2.09, Ti 2.19, Ti 2.20, Ti 2.32", "charge_e": -2.25, "cell's_moment_μB": {"with_the_guest": 0.0, "glass_alone": 0.0}, "wavenumbers_per_cm": "439, 557, 752", "partial_volume_Å³": 4.7, "estimated_change_at_a_relaxed_volume_eV": -0.01, "host's_largest_move_Å": "Si 0.75", "without_the_guest": "the glass relaxes back", "atoms_near": "Si -0.64 0.85 -1.51; Ti 1.18 -1.33 1.01; Ti 0.71 1.71 0.98; Ti -1.06 -1.73 -0.85; Ti -1.29 0.14 1.77; Ti 1.84 0.00 -1.41; Si 1.23 -2.48 -1.74; Si 0.94 0.31 3.17; Si -3.14 1.12 0.26"}, "highest_saddle": {"neighbours_Å": "Si 1.80, Ti 1.99, Ti 2.12, Ti 2.15", "charge_e": -2.06, "cell's_moment_μB": {"with_the_guest": 0.0, "glass_alone": 0.0}, "wavenumbers_per_cm": "274i, 507, 844", "partial_volume_Å³": 7.7, "estimated_change_at_a_relaxed_volume_eV": -0.03, "host's_largest_move_Å": "Si 0.56", "without_the_guest": "the glass relaxes back", "atoms_near": "Si -0.07 1.28 1.26; Ti -0.23 -1.44 -1.36; Ti 0.72 1.60 -1.19; Ti -1.48 -1.01 1.18; Si 1.05 -1.28 1.56; Si -1.88 0.61 -1.38; Ti 2.56 0.93 1.56; Si 1.83 -0.30 -2.63; Ti 3.01 -1.22 -0.24"}, "total_energies_over_the_lowest_site's_on_the_searches'_settings_eV": {"an_even_sample_of_the_places": [["2 Si, 4 Ti", 0.84], ["2 Si, 5 Ti", 1.04], ["2 Si, 4 Ti", 1.27], ["2 Si, 3 Ti", 1.55], ["2 Si, 4 Ti", 1.66], ["2 Si, 4 Ti", 2.0], ["2 Si, 4 Ti", 1.81], ["2 Si, 4 Ti", 2.16], ["3 Si, 3 Ti", 2.38], ["2 Si, 4 Ti", 2.36]], "one_period_of_the_chain": [{"from": "2 Si, 4 Ti", "site_eV": 0.95, "jump_Å": 2.5, "through": "1 Si, 3 Ti", "converged_saddle_eV": 2.17}, {"from": "2 Si, 5 Ti", "site_eV": 1.58, "jump_Å": 1.4, "through": "1 Si, 4 Ti", "top_eV": 2.21}, {"from": "1 Si, 4 Ti", "site_eV": 2.18, "jump_Å": 0.2, "through": "1 Si, 4 Ti", "top_eV": 2.19}, {"from": "1 Si, 4 Ti", "site_eV": 2.14, "jump_Å": 1.5, "through": "1 Si, 3 Ti", "top_eV": 2.32}, {"from": "2 Si, 4 Ti", "site_eV": 1.4, "jump_Å": 0.3, "through": "2 Si, 4 Ti", "top_eV": 1.37}, {"from": "2 Si, 5 Ti", "site_eV": 1.17, "jump_Å": 1.2, "through": "1 Si, 4 Ti", "top_eV": 1.64}, {"from": "2 Si, 4 Ti", "site_eV": 0.75, "jump_Å": 1.8, "through": "1 Si, 3 Ti", "rough_path's_top_eV": 1.29}, {"from": "2 Si, 5 Ti", "site_eV": 0.82, "jump_Å": 0.5, "through": "2 Si, 4 Ti", "top_eV": 0.9}, {"from": "2 Si, 4 Ti", "site_eV": 0.9, "jump_Å": 1.6, "saddle": "none on the potential"}, {"from": "2 Si, 4 Ti", "site_eV": 1.26, "jump_Å": 2.5, "through": "1 Si, 4 Ti", "rough_path's_top_eV": 1.9}, {"from": "1 Si, 5 Ti", "site_eV": 0.58, "jump_Å": 1.0, "saddle": "none on the potential"}, {"from": "2 Si, 4 Ti", "site_eV": 1.65, "jump_Å": 1.8, "through": "1 Si, 4 Ti", "top_eV": 2.0}, {"from": "1 Si, 5 Ti", "site_eV": 0.09, "jump_Å": 2.0, "through": "2 Si, 2 Ti", "top_eV": 1.67}, {"from": "3 Si, 3 Ti", "site_eV": 1.26, "jump_Å": 1.2, "through": "3 Si, 2 Ti", "top_eV": 2.11}, {"from": "3 Si, 3 Ti", "site_eV": 2.04, "jump_Å": 1.0, "through": "3 Si, 4 Ti", "top_eV": 2.06}, {"from": "2 Si, 4 Ti", "site_eV": 1.66, "jump_Å": 1.9, "through": "1 Si, 3 Ti", "top_eV": 2.22}, {"from": "1 Si, 5 Ti", "site_eV": 1.91, "jump_Å": 1.5, "through": "1 Si, 4 Ti", "top_eV": 2.13}, {"from": "1 Si, 6 Ti", "site_eV": 1.57, "jump_Å": 2.4, "through": "1 Si, 4 Ti", "top_eV": 2.22}, {"from": "2 Si, 4 Ti", "site_eV": 0.99, "jump_Å": 0.2, "through": "2 Si, 4 Ti", "top_eV": 1.16}, {"from": "1 Si, 5 Ti", "site_eV": 0.89, "jump_Å": 1.9, "through": "2 Si, 3 Ti", "top_eV": 2.14}, {"from": "2 Si, 5 Ti", "site_eV": 1.6, "jump_Å": 1.4, "through": "2 Si, 3 Ti", "top_eV": 1.98}, {"from": "2 Si, 4 Ti", "site_eV": 1.96, "jump_Å": 1.1, "through": "2 Si, 3 Ti", "top_eV": 2.22}, {"from": "2 Si, 3 Ti", "site_eV": 2.02, "jump_Å": 1.0, "through": "2 Si, 3 Ti", "top_eV": 2.06}, {"from": "2 Si, 3 Ti", "site_eV": 1.95, "jump_Å": 1.5, "through": "1 Si, 3 Ti", "top_eV": 2.25}]}}}, "cell 3": {"search": "On the potential, 220 starts, 100 shakes of the lower sites and 355 rough paths gave sites at 169 places over 1 Å apart, and 75 saddles. No saddles were found to join 11 of the paths that were refined, which count by their highest points. In its further search for the lowest site, 540 starts had the guest in a host atom's place, and that atom in a hole beside it.", "solution_energy_eV": {"r²SCAN": -0.92, "PBEsol": -0.94, "RPBE": -0.82}, "activation_energy_of_permeation_eV": {"r²SCAN": 1.4, "PBEsol": 1.34, "RPBE": 1.3}, "activation_energy_of_diffusion_eV": {"r²SCAN": 2.32, "PBEsol": 2.28, "RPBE": 2.12}, "r²SCAN": {"lowest_site": {"neighbours_Å": "Si 1.88, Ti 2.10, Ti 2.12, Ti 2.12, Ti 2.15, Ti 2.17", "charge_e": -2.23, "cell's_moment_μB": {"with_the_guest": 0.0, "glass_alone": 0.0}, "wavenumbers_per_cm": "541, 570, 682", "partial_volume_Å³": 3.5, "estimated_change_at_a_relaxed_volume_eV": -0.01, "host's_largest_move_Å": "Ti 0.28", "without_the_guest": "the glass relaxes back", "atoms_near": "Si 1.26 -1.31 -0.47; Ti -0.16 -0.62 2.00; Ti -1.68 1.29 0.08; Ti 1.70 1.13 0.59; Ti 0.61 0.87 -1.87; Ti -1.22 -1.71 -0.57; Si -1.79 -0.04 -2.52; Si 0.04 2.68 1.96"}, "highest_saddle": {"neighbours_Å": "Si 1.87, Si 1.93, Ti 2.01, Ti 2.05, Ti 2.39", "charge_e": -2.28, "cell's_moment_μB": {"with_the_guest": 0.0, "glass_alone": 0.0}, "wavenumbers_per_cm": "90, 653, 723", "partial_volume_Å³": 8.1, "estimated_change_at_a_relaxed_volume_eV": -0.03, "host's_largest_move_Å": "Ti 0.47", "without_the_guest": "the glass relaxes back", "atoms_near": "Si -1.75 0.56 0.36; Si 1.79 -0.22 -0.68; Ti -0.76 -1.54 -1.04; Ti 0.80 1.71 0.80; Ti 1.20 -1.25 1.64; Ti -0.79 1.75 -1.81; Si -0.53 0.53 2.71; Ti -1.95 -1.55 1.87; Si -2.71 0.05 -1.84; Si 1.44 -2.85 -0.88; Si 1.70 2.13 -1.89; Ti 1.06 -0.30 -3.13"}, "total_energies_over_the_lowest_site's_on_the_searches'_settings_eV": {"an_even_sample_of_the_places": [["2 Si, 5 Ti", 0.87], ["1 Si, 5 Ti", 1.2], ["2 Si, 4 Ti", 1.75], ["2 Si, 4 Ti", 1.91], ["2 Si, 3 Ti", 1.73], ["2 Si, 3 Ti", 1.92], ["1 Si, 4 Ti", 2.04], ["2 Si, 4 Ti", 2.57], ["2 Si, 3 Ti", 2.76], ["3 Si, 3 Ti", 3.09]], "one_period_of_the_chain": [{"from": "2 Si, 4 Ti", "site_eV": 1.19, "jump_Å": 2.0, "through": "2 Si, 3 Ti", "converged_saddle_eV": 2.28}, {"from": "2 Si, 4 Ti", "site_eV": 1.51, "jump_Å": 0.8, "through": "1 Si, 4 Ti", "top_eV": 1.73}, {"from": "2 Si, 4 Ti", "site_eV": 1.29, "jump_Å": 2.4, "through": "1 Si, 3 Ti", "rough_path's_top_eV": 1.94}, {"from": "2 Si, 5 Ti", "site_eV": 0.68, "jump_Å": 1.3, "through": "2 Si, 4 Ti", "top_eV": 0.93}, {"from": "1 Si, 4 Ti", "site_eV": 0.82, "jump_Å": 1.4, "through": "2 Si, 4 Ti", "top_eV": 1.67}, {"from": "1 Si, 5 Ti", "site_eV": 1.24, "jump_Å": 1.2, "through": "2 Si, 3 Ti", "top_eV": 2.11}, {"from": "3 Si, 3 Ti", "site_eV": 2.11, "jump_Å": 2.4, "through": "3 Si, 3 Ti", "converged_saddle_eV": 2.2}, {"from": "1 Si, 5 Ti", "site_eV": 1.23, "jump_Å": 0.6, "through": "1 Si, 4 Ti", "top_eV": 1.34}, {"from": "2 Si, 4 Ti", "site_eV": 1.3, "jump_Å": 0.3, "through": "2 Si, 4 Ti", "top_eV": 1.27}, {"from": "2 Si, 4 Ti", "site_eV": 0.77, "jump_Å": 1.7, "through": "2 Si, 5 Ti", "top_eV": 1.41}, {"from": "3 Si, 4 Ti", "site_eV": 1.09, "jump_Å": 1.3, "through": "2 Si, 3 Ti", "top_eV": 1.76}, {"from": "2 Si, 3 Ti", "site_eV": 1.75, "jump_Å": 0.3, "saddle": "none on the potential"}, {"from": "3 Si, 3 Ti", "site_eV": 2.26, "jump_Å": 0.8, "through": "1 Si, 3 Ti", "top_eV": 2.28}, {"from": "2 Si, 3 Ti", "site_eV": 2.11, "jump_Å": 1.5, "through": "2 Si, 3 Ti", "top_eV": 2.24}, {"from": "3 Si, 3 Ti", "site_eV": 2.06, "jump_Å": 1.3, "through": "2 Si, 3 Ti", "rough_path's_top_eV": 2.16}, {"from": "2 Si, 6 Ti", "site_eV": 1.94, "jump_Å": 0.4, "through": "2 Si, 5 Ti", "top_eV": 1.94}, {"from": "2 Si, 5 Ti", "site_eV": 1.96, "jump_Å": 0.5, "through": "2 Si, 4 Ti", "top_eV": 1.98}, {"from": "2 Si, 4 Ti", "site_eV": 2.0, "jump_Å": 2.0, "through": "1 Si, 3 Ti", "rough_path's_top_eV": 2.09}, {"from": "2 Si, 4 Ti", "site_eV": 1.47, "jump_Å": 1.5, "through": "2 Si, 3 Ti", "top_eV": 1.63}, {"from": "2 Si, 4 Ti", "site_eV": 1.23, "jump_Å": 1.5, "through": "2 Si, 3 Ti", "top_eV": 2.09}, {"from": "2 Si, 3 Ti", "site_eV": 2.0, "jump_Å": 2.2, "through": "2 Si, 3 Ti", "rough_path's_top_eV": 2.08}, {"from": "1 Si, 6 Ti", "site_eV": 2.06, "jump_Å": 2.2, "through": "2 Si, 3 Ti", "rough_path's_top_eV": 2.01}, {"from": "3 Si, 3 Ti", "site_eV": 2.0, "jump_Å": 0.8, "through": "3 Si, 3 Ti", "top_eV": 2.09}, {"from": "3 Si, 3 Ti", "site_eV": 2.14, "jump_Å": 1.6, "through": "3 Si, 3 Ti", "top_eV": 2.33}, {"from": "1 Si, 4 Ti", "site_eV": 1.17, "jump_Å": 0.7, "through": "1 Si, 4 Ti", "top_eV": 1.51}, {"from": "1 Si, 5 Ti", "site_eV": 1.57, "jump_Å": 1.4, "through": "2 Si, 3 Ti", "top_eV": 2.22}, {"from": "2 Si, 3 Ti", "site_eV": 2.21, "jump_Å": 0.9, "through": "1 Si, 4 Ti", "top_eV": 2.24}, {"from": "2 Si, 4 Ti", "site_eV": 1.39, "jump_Å": 1.2, "through": "1 Si, 3 Ti", "top_eV": 2.04}, {"from": "2 Si, 3 Ti", "site_eV": 2.03, "jump_Å": 1.9, "through": "2 Si, 3 Ti", "top_eV": 2.33}]}}}}, "doubts": ["Some of these results are doubtful; see the notes after them."], "notes_on_the_results": {"doubts": ["In cell 1, at the lowest site one of the host's Si atoms has moved 3.4 Å, to another place. The search can miss lower sites of that sort, and the way to this one wasn't calculated."]}, "run_times": ["r²SCAN relaxation of the glass alone, in VASP, 3 runs (108 atoms): 544 to 946 s each on 16 vCPUs (AMD EPYC).", "a map of the guest's sites and hops on the learned potential PET-MAD-S 1.6, 3 runs (109 atoms): 2,951 to 7,402 s each on 32 vCPUs (AMD EPYC, Intel Xeon).", "r²SCAN single points, relaxations and vibrations at the guest's sites, in VASP, 7 runs (109 atoms): 544 to 4,428 s each on 32 vCPUs (AMD EPYC).", "final r²SCAN single point without spin, in VASP, 11 runs (108 to 109 atoms): 1,022 to 1,838 s each on 32 vCPUs (AMD EPYC, Intel Xeon).", "final r²SCAN single point with spin, in VASP, 3 runs (108 atoms): 2,447 to 4,019 s each on 32 vCPUs (AMD EPYC, Intel Xeon).", "r²SCAN single points with and without spin, in VASP, 8 runs (109 atoms): 707 to 1,656 s each on 16 vCPUs (AMD EPYC, Intel Xeon).", "final PBEsol single point without spin, in VASP, 11 runs (108 to 109 atoms): 297 to 665 s each on 32 vCPUs (AMD EPYC, Intel Xeon).", "final RPBE single point without spin, in VASP, 11 runs (108 to 109 atoms): 379 to 632 s each on 32 vCPUs (AMD EPYC, Intel Xeon).", "r²SCAN relaxation of the glass with its guest taken out, in VASP, 16 runs (108 atoms): 723 to 2,084 s each on 16 vCPUs (AMD EPYC, Intel Xeon).", "r²SCAN single points, saddles and vibrations along the guest's chains of hops, in VASP, 3 runs (109 atoms): 9,126 to 12,963 s each on 32 vCPUs (Intel Xeon).", "the guest in the host's atoms' places, on the learned potential PET-MAD-S 1.6, 3 runs (109 atoms): 753 to 1,714 s each on 32 vCPUs (AMD EPYC, Intel Xeon).", "r²SCAN single points of the guest's gas or crystal, in VASP (2 atoms): 66 s on 16 vCPUs (AMD EPYC).", "PBEsol single points of the guest's gas or crystal, in VASP (2 atoms): 42 s on 16 vCPUs (AMD EPYC).", "RPBE single points of the guest's gas or crystal, in VASP (2 atoms): 51 s on 16 vCPUs (AMD EPYC)."]}